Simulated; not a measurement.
{"material": "amorphous SiO₂/largely crystalline HfO₂ with an oxide layer of 75% Ca and 25% Sc", "family": "dipole layers between amorphous silica and largely crystalline hafnia", "design": {"dopant": "Ca", "codopant": "Sc", "share": 25}, "added_cations_1e14_per_cm2": {"Ca": 5.44, "Sc": 1.81}, "method": "Learned potentials made this structure. NEP89 quenched the two films, and PET-MAD relaxed them, and then, with every mass set to 25 u, melted the middle of the stack at 5000 K, held it at 3200 K for 4.5 ps, cooled it to 1400 K in 9 ps and then to 100 K, and relaxed it. r²SCAN at 500 eV (PAW, Γ point, dipole correction) then relaxed it for up to 12 steps, towards 0.12 eV/Å. Atoms tagged 0 stayed where the potentials put them, and those tagged 2 moved as one body. The undoped stacks' and crystalline oxides' values were calculated beforehand in the DFT code, with the same PAW files. A threshold shift is the vacuum step of a blank, which is the same stack with a layer of HfO₂, less this stack's.", "check_against_measurements": "This method missed its check: for six elements, differences between mean shifts were 0.32 V off, where 0.25 was allowed and predicting no change gives 0.44. That supports a large change's direction, and not its size. The other quantities are unchecked. No measured shift was compared for Ca. Measured with Sc alone, in other stacks: −0.05 V for a whole film of its oxide, with fixed charge taken out (Adachi et al., ECS Transactions 11(4), 157, 2007).", "limits": "There is no silicon channel, gate metal or fixed charge, and the layer was put at the interface by hand. The potentials have no explicit long-range electrostatics. PET-MAD's energies favour large dipoles more than r²SCAN's do, so it probably exaggerates differences between layers. The slab's free faces can set its gap. The melt's height is fixed by an assumed volume for each oxide, which the added thickness mostly repeats.", "note": "This is one small glass. Its step scatters from glass to glass by 0.6 to 1.2 V, depending on the layer, so only the mean of many is a prediction. A state's shares are as the DFT code divides it among the atoms, and another division would give other shares.", "zero_of_the_shifts": "The blank only adds HfO₂ to HfO₂, which should shift nothing, yet its vacuum step lies 0.26 ± 0.05 V from that of the stack with no layer, for an unknown cause. So the zero of these shifts is unsure by about that much, and those from the blank were mostly more negative than the measured ones.", "threshold_shift_of_all_cells_V": {"mean": -0.64, "standard_error": 0.078, "cells": 128, "mean_from_the_stack_with_no_layer": -0.376}, "r2SCAN": {"vacuum_step_hafnia_less_silica_eV": -1.196, "slab_gap_eV": 4.054, "highest_filled_state_shares": {"O": 0.93, "Si": 0.04, "Hf": 0.0, "Ca": 0.02, "Sc": 0.01}, "lowest_empty_state_shares": {"O": 0.41, "Si": 0.0, "Hf": 0.56, "Ca": 0.01, "Sc": 0.02}, "threshold_shift_V": 0.189, "largest_force_left_eV_per_angstrom": 0.073, "dopants": {"Ca": {"effective_coordination_number": 4.54, "oxygen_bond_angstrom": 2.304, "share_of_its_oxygens_on_Si": 0.64, "share_of_its_oxygens_on_Hf": 0.55}, "Sc": {"effective_coordination_number": 4.87, "oxygen_bond_angstrom": 2.09, "share_of_its_oxygens_on_Si": 0.5, "share_of_its_oxygens_on_Hf": 0.5}}, "Si_O_Si_bridges": 41, "oxygens_on_one_Si": 14, "O_O_bonds": 0}, "structure_from_the_learned_potentials": {"cell_angstrom": [10.5, 10.5, 29.0], "elements": "O Si O Si O O O O O O Si O Si O O O O Si O Si O O O Si O O Si O O O O Si Si Si O O Si O Si O O O O O O O Si Si Si O Si O Si Si O Si O O O O Si O Si Si O O O O O O Si O O Hf O O Hf Hf Hf Hf O Hf O O Hf O Hf Hf Hf Hf O Hf O O O Hf O O Hf Hf O O O O O O O O O O O Hf Hf O O O O O Hf O Hf Hf O Hf Hf O O O Hf O O O O O O O Hf O O O O O O O Ca Ca O O O O Sc O Ca Sc Ca O O Ca O O Ca", "tags": "01110011101001001010010001100110000011100011000111010000011110111111101121121222211212222111122112211222212212121121222121121112222112111112121111111111111111111", "positions_angstrom": [[3.092, 1.121, 7.834], [5.468, 7.623, 15.123], [5.392, 5.823, 9.875], [6.764, 8.691, 11.322], [2.183, 6.984, 6.043], [3.866, 6.94, 8.083], [1.748, 2.267, 9.759], [10.317, 8.137, 10.134], [3.366, 1.414, 11.641], [9.058, 6.115, 8.752], [0.946, 9.153, 10.766], [5.565, 9.463, 7.676], [1.804, 0.98, 8.799], [0.414, 5.63, 10.696], [3.583, 2.873, 6.02], [0.832, 9.074, 6.681], [6.718, 2.071, 10.212], [8.568, 6.41, 7.242], [1.781, 10.108, 9.672], [7.041, 9.083, 8.237], [3.903, 4.361, 8.317], [1.73, 5.995, 13.08], [1.005, 6.893, 8.354], [4.42, 4.039, 6.803], [9.868, 6.897, 6.352], [7.894, 9.304, 12.383], [5.737, 2.194, 15.615], [9.535, 0.22, 5.673], [8.294, 2.97, 8.303], [8.809, 1.175, 12.928], [6.821, 7.085, 11.602], [8.001, 0.454, 6.206], [0.483, 0.132, 6.408], [3.167, 1.306, 6.229], [6.786, 10.088, 5.468], [8.024, 4.979, 6.619], [5.237, 4.849, 14.031], [7.495, 4.598, 10.556], [9.735, 2.468, 12.433], [7.524, 7.674, 7.484], [7.779, 2.079, 6.027], [0.487, 0.898, 7.855], [7.256, 8.945, 9.794], [9.799, 3.445, 13.708], [7.997, 10.326, 7.735], [5.934, 3.531, 7.009], [3.774, 6.914, 6.439], [7.904, 3.094, 9.975], [2.098, 2.338, 11.348], [7.674, 6.713, 17.945], [7.532, 3.424, 6.951], [3.704, 4.909, 14.468], [3.947, 5.738, 9.19], [5.308, 9.598, 6.079], [4.627, 8.132, 5.727], [0.841, 7.464, 6.83], [4.285, 0.281, 5.661], [2.463, 10.059, 14.661], [2.009, 8.538, 11.738], [5.43, 9.56, 11.408], [9.277, 10.129, 12.676], [4.343, 5.45, 5.975], [10.41, 6.641, 9.528], [6.356, 5.582, 11.14], [9.24, 2.819, 10.925], [5.94, 3.498, 14.659], [2.257, 3.908, 11.771], [2.917, 5.956, 10.41], [4.864, 0.968, 15.027], [1.712, 0.873, 5.596], [1.828, 5.504, 11.544], [5.6, 4.934, 12.445], [3.706, 3.1, 21.525], [3.931, 10.15, 19.311], [2.583, 6.527, 17.951], [8.906, 8.347, 23.48], [0.704, 9.909, 15.488], [10.203, 3.095, 23.108], [2.292, 8.348, 22.007], [4.955, 3.096, 23.11], [6.426, 10.096, 21.718], [6.704, 1.322, 18.146], [7.803, 8.436, 19.885], [8.955, 6.595, 21.522], [9.296, 10.072, 19.437], [8.906, 1.349, 23.48], [10.203, 6.595, 23.108], [10.204, 10.095, 23.109], [7.54, 1.346, 22.004], [1.215, 8.153, 18.148], [2.576, 8.437, 19.794], [3.888, 3.12, 19.369], [6.614, 8.342, 16.041], [8.955, 10.095, 21.522], [3.657, 8.349, 23.483], [6.737, 8.486, 18.098], [0.019, 3.154, 17.756], [3.656, 4.852, 23.484], [2.29, 4.849, 22.008], [3.846, 6.515, 19.461], [2.738, 10.21, 17.62], [0.847, 4.846, 23.53], [3.656, 1.349, 23.482], [8.906, 4.848, 23.481], [1.178, 6.598, 21.719], [1.358, 5.0, 15.968], [8.956, 3.096, 21.522], [6.1, 8.345, 23.528], [2.558, 3.072, 17.897], [6.428, 3.095, 21.719], [7.947, 2.978, 17.837], [4.954, 10.095, 23.109], [1.237, 4.842, 18.031], [7.953, 10.144, 17.904], [6.099, 1.346, 23.531], [5.996, 6.12, 14.778], [1.177, 3.096, 21.721], [1.178, 10.098, 21.72], [7.541, 4.846, 22.004], [5.353, 2.687, 17.138], [2.29, 1.347, 22.008], [9.091, 6.517, 19.409], [0.707, 1.378, 15.977], [7.54, 8.346, 22.005], [1.245, 1.439, 18.005], [5.112, 1.457, 19.492], [7.821, 1.332, 19.881], [3.706, 10.097, 21.524], [4.954, 6.595, 23.108], [6.426, 6.596, 21.717], [3.706, 6.599, 21.524], [7.831, 4.81, 19.866], [1.258, 8.067, 16.063], [0.848, 8.346, 23.532], [0.002, 6.544, 17.904], [2.574, 1.255, 19.786], [9.189, 3.16, 19.429], [4.94, 4.867, 19.062], [10.344, 4.825, 19.631], [0.848, 1.345, 23.532], [2.529, 4.792, 19.891], [6.099, 4.845, 23.53], [5.061, 8.125, 19.178], [5.355, 10.174, 17.707], [5.018, 0.872, 10.102], [6.636, 4.77, 17.685], [10.358, 1.333, 19.496], [0.191, 9.957, 17.668], [0.826, 1.969, 12.325], [5.22, 8.785, 14.026], [2.313, 6.461, 15.087], [4.029, 7.622, 15.892], [9.266, 2.654, 15.818], [3.955, 9.858, 15.941], [1.639, 3.673, 14.134], [10.382, 10.133, 11.548], [9.704, 9.657, 14.181], [7.016, 10.104, 14.54], [7.207, 1.472, 15.864], [10.31, 8.324, 19.645], [3.557, 9.779, 12.654]]}, "structure_after_r2SCAN": {"cell_angstrom": [10.5, 10.5, 29.0], "elements": "O Si O Si O O O O O O Si O Si O O O O Si O Si O O O Si O O Si O O O O Si Si Si O O Si O Si O O O O O O O Si Si Si O Si O Si Si O Si O O O O Si O Si Si O O O O O O Si O O Hf O O Hf Hf Hf Hf O Hf O O Hf O Hf Hf Hf Hf O Hf O O O Hf O O Hf Hf O O O O O O O O O O O Hf Hf O O O O O Hf O Hf Hf O Hf Hf O O O Hf O O O O O O O Hf O O O O O O O Ca Ca O O O O Sc O Ca Sc Ca O O Ca O O Ca", "tags": "01110011101001001010010001100110000011100011000111010000011110111111101121121222211212222111122112211222212212121121222121121112222112111112121111111111111111111", "positions_angstrom": [[3.092, 1.121, 7.834], [5.355, 7.523, 14.822], [5.435, 5.842, 9.767], [6.598, 8.655, 11.217], [2.183, 6.984, 6.043], [3.866, 6.94, 8.083], [1.74, 2.304, 9.705], [10.223, 8.156, 10.044], [3.396, 1.469, 11.549], [9.058, 6.115, 8.752], [0.714, 9.27, 10.705], [5.565, 9.463, 7.676], [1.804, 0.98, 8.799], [0.411, 5.66, 10.686], [3.583, 2.873, 6.02], [0.832, 9.074, 6.681], [6.781, 2.064, 10.244], [8.568, 6.41, 7.242], [1.743, 10.122, 9.686], [7.041, 9.083, 8.237], [3.903, 4.361, 8.317], [1.845, 6.169, 12.956], [1.005, 6.893, 8.354], [4.42, 4.039, 6.803], [9.868, 6.897, 6.352], [7.621, 9.458, 12.255], [5.605, 2.099, 15.338], [9.535, 0.22, 5.673], [8.294, 2.97, 8.303], [8.754, 1.278, 12.855], [6.719, 7.068, 11.606], [8.001, 0.454, 6.206], [0.483, 0.132, 6.408], [3.167, 1.306, 6.229], [6.786, 10.088, 5.468], [8.024, 4.979, 6.619], [5.125, 4.696, 13.802], [7.524, 4.607, 10.539], [9.793, 2.47, 12.321], [7.524, 7.674, 7.484], [7.779, 2.079, 6.027], [0.487, 0.898, 7.855], [7.288, 8.883, 9.774], [9.919, 3.452, 13.571], [7.997, 10.326, 7.735], [5.934, 3.531, 7.009], [3.774, 6.914, 6.439], [7.941, 3.102, 9.958], [2.093, 2.348, 11.289], [7.577, 6.526, 17.598], [7.532, 3.424, 6.951], [3.622, 4.619, 14.319], [3.947, 5.738, 9.19], [5.308, 9.598, 6.079], [4.627, 8.132, 5.727], [0.841, 7.464, 6.83], [4.285, 0.281, 5.661], [2.372, 10.01, 14.399], [1.596, 8.756, 11.883], [5.218, 9.437, 11.097], [9.056, 10.226, 12.446], [4.343, 5.45, 5.975], [10.399, 6.647, 9.512], [6.335, 5.558, 11.063], [9.325, 2.853, 10.824], [5.955, 3.427, 14.458], [2.155, 3.895, 11.784], [2.939, 5.926, 10.41], [4.643, 0.971, 14.736], [1.712, 0.873, 5.596], [1.819, 5.491, 11.519], [5.459, 4.796, 12.218], [3.61, 2.908, 21.142], [3.825, 9.96, 18.949], [2.483, 6.344, 17.546], [8.81, 8.154, 23.096], [0.604, 9.761, 15.128], [10.107, 2.903, 22.724], [2.196, 8.155, 21.623], [4.859, 2.903, 22.726], [6.33, 9.903, 21.334], [6.597, 1.139, 17.81], [7.706, 8.258, 19.514], [8.859, 6.402, 21.138], [9.194, 9.894, 19.052], [8.81, 1.156, 23.096], [10.107, 6.402, 22.724], [10.108, 9.902, 22.725], [7.444, 1.153, 21.62], [1.11, 7.978, 17.779], [2.469, 8.238, 19.42], [3.81, 2.931, 18.959], [6.566, 8.117, 15.734], [8.859, 9.902, 21.139], [3.561, 8.156, 23.1], [6.634, 8.29, 17.765], [-0.085, 2.961, 17.428], [3.56, 4.66, 23.1], [2.194, 4.656, 21.624], [3.735, 6.329, 19.078], [2.628, 10.032, 17.291], [0.751, 4.653, 23.146], [3.56, 1.156, 23.099], [8.81, 4.655, 23.097], [1.082, 6.405, 21.335], [1.233, 4.771, 15.69], [8.861, 2.904, 21.138], [6.004, 8.152, 23.144], [2.466, 2.868, 17.498], [6.332, 2.903, 21.335], [7.832, 2.802, 17.495], [4.858, 9.902, 22.725], [1.129, 4.651, 17.705], [7.844, 9.957, 17.512], [6.003, 1.153, 23.147], [5.84, 6.026, 14.45], [1.081, 2.904, 21.337], [1.082, 9.905, 21.336], [7.445, 4.653, 21.621], [5.22, 2.556, 16.877], [2.194, 1.155, 21.625], [8.999, 6.335, 19.038], [0.632, 1.253, 15.617], [7.444, 8.154, 21.621], [1.139, 1.25, 17.672], [5.007, 1.253, 19.151], [7.726, 1.132, 19.508], [3.61, 9.904, 21.141], [4.858, 6.402, 22.724], [6.331, 6.403, 21.334], [3.61, 6.406, 21.14], [7.727, 4.624, 19.491], [1.146, 7.925, 15.709], [0.752, 8.154, 23.148], [-0.09, 6.362, 17.549], [2.471, 1.084, 19.414], [9.085, 2.978, 19.066], [4.836, 4.699, 18.689], [10.236, 4.646, 19.29], [0.752, 1.153, 23.148], [2.434, 4.602, 19.5], [6.003, 4.652, 23.146], [4.949, 7.939, 18.817], [5.257, 9.991, 17.342], [5.035, 0.946, 10.021], [6.537, 4.602, 17.324], [10.257, 1.139, 19.158], [0.082, 9.804, 17.292], [0.84, 1.825, 12.223], [5.135, 8.778, 13.813], [2.24, 6.277, 14.907], [3.938, 7.531, 15.607], [9.136, 2.534, 15.479], [3.868, 9.758, 15.619], [1.725, 3.154, 14.265], [10.007, 10.282, 11.184], [9.536, 9.612, 13.884], [7.037, 9.907, 14.473], [7.042, 1.328, 15.593], [10.209, 8.155, 19.27], [3.434, 9.759, 12.419]]}, "run_times": ["melt and quench of 2 cells with the learned potential PET-MAD, 64 runs (161 atoms): 2,062 to 7,058 s each on 4 vCPUs (AMD EPYC, Intel Xeon).", "r²SCAN relaxation, 128 runs (161 atoms): 92 to 856 s each on 16 vCPUs (AMD EPYC, Intel Xeon).", "HSE06 single point, 4 runs (161 atoms): 427 to 442 s each on 16 vCPUs (AMD EPYC)."]}